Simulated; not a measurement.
{"formula": "Mn2HfTaO8", "space_group": "Cmmm", "property": "band gap", "method": {"name": "HSE06, without phonons or spin–orbit coupling", "program": "dft", "known_error": "In our tests HSE06 left no gap in two magnets that are measured to have one of about 1 eV or more."}, "notes": ["The calculation keeps the crystal's symmetry, so it could miss a gap that needs orbitals or charges to order, or atoms to pair.", "The remaining notes are on the crystal's structure and ground state.", "r²SCAN+U can choose the wrong magnetic order, or give one to a crystal that really has none."], "caution": "The crystal's structure or ground state is in some doubt; see the notes after the results.", "structure": {"cell": {"a": 6.535, "b": 6.656, "c": 6.093}, "sites": [["Mn", "4k", 0, 0, 0.2502], ["Hf", "2b", 0.5, 0, 0], ["Ta", "2c", 0.5, 0, 0.5], ["O", "4g", 0.1827, 0, 0], ["O", "4h", 0.1909, 0, 0.5], ["O", "8n", 0, 0.3025, 0.26]], "relaxed_in": "r²SCAN+U (U = 1.7 eV on Mn)", "starting_structure": "a calculated one from the Alexandria database"}, "values": {"band_gap_eV": 0.0, "sizes_of_the_largest_moments_within_atomic_spheres_μB": {"Mn": 3.09}}, "ground_state": {"method": "r²SCAN+U", "program": "dft", "energy_above_hull_meV_per_atom": 71, "band_gap_eV": 0.0, "band_gap_with_spin_orbit_eV": 0.0, "magnetic_order": "antiferromagnetic"}, "notes_on_the_results": {"notes": ["The remaining notes are on the crystal's structure and ground state.", "The ground state's Fermi level lies about 0.7 eV above a gap of about 0.5 eV, with 2 electrons between them for every 24 atoms.", "The crystal comes out as a metal with its U, which suits insulators: a U favours moments, and an order of charges or orbitals that would open a gap can be missed."]}, "run_times": {"this_property": ["HSE06 single point with band energies, 2 runs (24 atoms, 54 k-points, bands at 7 k-points, spin-polarised): 95 s to 1.8 min each on 16 vCPUs (AMD EPYC).", "PBEsol+U single point, 2 runs (24 atoms, 3×3×3 k-mesh, spin-polarised): 12 s each on 4 vCPUs (AMD EPYC).", "PBEsol+U search for the lowest filling of the orbitals (24 atoms, 3×3×3 k-mesh, spin-polarised, light settings): 91 s on 4 vCPUs (AMD EPYC).", "Together these used 61 vCPU-minutes."]}}